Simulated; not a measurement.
{"formula": "La3Pt2Ga4", "space_group": "C2/m", "property": "orbital make-up of the electronic states", "method": {"name": "r²SCAN, with Löwdin's projections of the states", "program": "our DFT code", "known_error": "In our tests on 61 crystals, our DFT code and VASP agreed within 0.05 eV on a centre and 1 point on a share nine times in ten, but another choice of orbitals often changes a share by 10 to 60% of itself, and typically moves a centre by 0.1 eV, or by 0.3 for an early metal's d and 0.7 for a metal's p."}, "notes": ["Our DFT code projects the states on free atoms' orbitals, made orthogonal by Löwdin's method, and our own script averages over energy, so counts and shares are approximate.", "A shell's centre is the mean energy of the middle 80% of its filled states, over all its element's atoms, and its marks are the means around their 10% and 90% points. Its count includes its share of the bonds, so a formally empty shell has one too.", "Energies are from the Fermi level, and states are counted down to −12 eV, or −17 for La 5d, Ga 4s and Ga 4p. A shell may have gaps between its marks, so its centre is a mean and needn't be a level. Weight in a distant band can pull a mark far out, and the centre too.", "Densities of states are of both spins, and are converged to about 5%, except beside narrow peaks and in dips. Those at the Fermi level are averaged over about 0.1 eV, so beside a steep edge they take in its tail.", "The rest of the states lies in shells that aren't named, such as most elements' outer s, or in no orbital, as between the atoms. Most metals' empty p shells aren't projected on, so their neighbours' counts and shares take in part of that weight.", "The d shell of La is wide enough to take in part of the neighbours' states, so its weight in the filled states and at the Fermi level can be too high.", "The f shell of La is empty in the free atom, so its count is mixed in from other states, and its weight in the filled states and at the Fermi level depends much on the projection.", "These states are calculated without spin–orbit coupling, which would split Pt 5d."], "values": {"filled_shells": {"La 5d": {"electrons_per_atom": 2.1, "centre_eV": -2.61, "lower_mark_eV": -6.5, "upper_mark_eV": -0.4}, "La 4f": {"electrons_per_atom": 0.2, "centre_eV": -1.73, "lower_mark_eV": -4.2, "upper_mark_eV": -0.2}, "Pt 5d": {"electrons_per_atom": 8.9, "centre_eV": -3.29, "lower_mark_eV": -4.2, "upper_mark_eV": -2.2}, "Ga 4s": {"electrons_per_atom": 1.1, "centre_eV": -6.25, "lower_mark_eV": -7.9, "upper_mark_eV": -2.2}, "Ga 4p": {"electrons_per_atom": 2.1, "centre_eV": -2.24, "lower_mark_eV": -5.9, "upper_mark_eV": -0.4}}, "states_at_the_fermi_level_per_eV_per_atom": 0.36, "mean_states_per_eV_per_atom_in_ranges_from_the_fermi_level": {"−1.5 to 0 eV": 0.64, "−0.3 to 0 eV": 0.47, "0 to 0.3 eV": 0.28, "0 to 1.5 eV": 0.53}, "shares_at_the_fermi_level_percent": {"La 5d": 40, "Ga 4p": 34, "Pt 5d": 9, "La 4f": 6, "Ga 4s": 3, "the rest": 8}, "states_at_the_fermi_level_per_eV_per_atom_of_its_element": {"La 5d": 0.43, "La 4f": 0.066, "Pt 5d": 0.14, "Ga 4s": 0.02, "Ga 4p": 0.28}}, "structure": {"cell": {"a": 11.264, "b": 4.432, "c": 8.72, "beta": 110.53}, "sites": [["La", "2a", 0, 0, 0], ["La", "4i", 0.321, 0, 0.3571], ["Pt", "4i", 0.3961, 0, 0.7294], ["Ga", "4i", 0.0196, 0, 0.3568], ["Ga", "4i", 0.2547, 0, 0.9158]], "relaxed_in": "r²SCAN", "starting_structure": "a calculated one from the Alexandria database"}, "ground_state": {"method": "r²SCAN", "program": "our DFT code", "energy_above_hull_meV_per_atom": 12, "magnetic_order": "none"}, "notes_on_the_results": {"notes": ["Within 1.5 eV of the Fermi level the density of states, per eV and atom and averaged over about 0.1 eV, is highest (0.89) at −0.60 eV. It stays above half of that from −1.43 to −0.12 eV. Within 1.5 eV of the Fermi level it is lowest (0.26) at +0.25 eV."]}, "run_times": {"this_property": ["Our DFT code, r²SCAN single point with density of states (9 atoms, 405 k-points, 2,048-point k-mesh for the density of states): 53 s on 16 vCPUs (AMD EPYC)."]}}